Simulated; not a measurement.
{"formula": "LaBO3", "space_group": "Ama2", "property": "band gap", "method": {"name": "HSE06, without phonons or spin–orbit coupling, but for the values that name the coupling", "program": "dft", "known_error": "In our tests on crystals other than halides to which it gave 4 to 6 eV, HSE06 missed 14 measured band gaps by 0.4 eV on average, nearly always too narrow, and 28 edges of absorption by as much, either way."}, "notes": ["Coordinates of k are in the reciprocal axes of the conventional cell."], "values": {"band_gap_eV": 5.91, "gap_type": "indirect", "valence_top_at": "zone-boundary point k = (0, 1, 0)", "conduction_bottom_at": "Γ", "least_direct_gap_eV": 6.43, "least_direct_gap_at": "Γ", "band_gap_with_spin_orbit_eV": 5.91}, "structure": {"cell": {"a": 8.984, "b": 6.925, "c": 4.432}, "sites": [["La", "4a", 0, 0, 0], ["B", "4b", 0.25, 0.1368, 0.4198], ["O", "4b", 0.25, 0.0669, 0.1298], ["O", "8c", 0.1115, 0.1699, 0.5474]], "relaxed_in": "r²SCAN", "starting_structure": "a calculated one from the Alexandria database"}, "ground_state": {"method": "r²SCAN", "program": "dft", "energy_above_hull_meV_per_atom": 82, "band_gap_eV": 4.7, "magnetic_order": "none"}, "notes_on_the_results": {"notes": ["Spin–orbit coupling doesn't change the gap in r²SCAN on this structure, and so is taken not to change HSE06's.", "The remaining notes are on the crystal's structure and ground state.", "The crystal lies 82 meV per atom above another structure of this formula, a measured one (COD 2208746) in space group Pnma."]}, "run_times": {"this_property": ["HSE06 single point with band energies (10 atoms, 63 k-points, bands at 9 k-points): 21 s on 16 vCPUs (Intel Xeon).", "r²SCAN+SOC single point with band energies (10 atoms, 64 k-points, with a search for the band edges over many further k-points): 26 s on 16 vCPUs (Intel Xeon).", "Together these used 13 vCPU-minutes.", "Of these, the runs added for a study of the band edges with spin–orbit coupling (methods run: r²SCAN+SOC) used 6.9 vCPU-minutes.", "A calculation may also rest on runs that weren't added for it."]}}